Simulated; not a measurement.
{"formula": "YSc5N6", "space_group": "C2/m", "property": "Seebeck coefficient against doping and temperature", "of": {"carriers": "electrons"}, "method": {"name": "Boltzmann equation at a constant relaxation time, on HSE06's bands with spin–orbit coupling, as our own script fitted them to its levels and r²SCAN's", "program": "The DFT code and BoltzTraP2 26.3.1", "known_error": "In our tests on 16 doped crystals with gaps under 1 eV in r²SCAN, it missed 66 measured coefficients by 20 μV/K in the median, and nine in ten by under 70."}, "notes": ["BoltzTraP2 interpolated the bands from 522 k-points that symmetry leaves distinct, and misses further points near the edges by about 2 meV.", "Each mass is that of one parabolic band with as many electrons and the same conductivity or Seebeck coefficient. Those are of the electrons alone, and count the undoped crystal's own among them.", "The values without an axis are for grains of all orientations side by side. In so low a symmetry the axes are the conductivity's principal ones, which are found anew at each doping and temperature.", "While one sign of carrier conducts, the coefficient depends on how the relaxation time changes with energy, and not on its length. The second set of values has scattering in proportion to the density of states, which in doped crystals missed measurements by more, nearly always falling short, and sometimes had the wrong sign.", "The highest power factor is sought among the dopings of 10¹⁷ to 10²¹ per cm³ that give the coefficient the carriers' own sign, and leave the Fermi level within 0.5 eV of the gap.", "Doping only moves the Fermi level in the static crystal's bands, which is crude at 10²¹ per cm³. Phonon drag and polarons are left out, and whether the crystal can be so doped or so heated isn't calculated."], "caution": "Some of these results are doubtful; see the notes after them.", "structure": {"cell": {"a": 5.6, "b": 9.701, "c": 5.595, "beta": 109.46}, "sites": [["Y", "2a", 0, 0, 0], ["Sc", "2d", 0, 0.5, 0.5], ["Sc", "4g", 0, 0.3337, 0], ["Sc", "4h", 0, 0.1689, 0.5], ["N", "4i", 0.2582, 0, 0.7446], ["N", "8j", 0.2434, 0.3284, 0.7453]], "relaxed_in": "r²SCAN", "starting_structure": "a calculated one from the Alexandria database"}, "values": {"net_doping_per_cm3": [1e+18, 1e+19, 1e+20, 1e+21], "seebeck_coefficient_microvolt_per_K": {"300 K": [-453, -259, -96, -23], "600 K": [-544, -347, -163, -46], "900 K": [-554, -400, -210, -67]}, "seebeck_coefficient_with_scattering_by_density_of_states_microvolt_per_K": {"300 K": [-396, -209, -65, -12], "600 K": [-492, -296, -120, -24], "900 K": [-517, -348, -162, -36]}, "seebeck_coefficient_by_axis_microvolt_per_K": {"best conducting": {"300 K": [-450, -257, -96, -24], "600 K": [-542, -346, -163, -48], "900 K": [-555, -400, -210, -71]}, "second": {"300 K": [-450, -256, -95, -25], "600 K": [-542, -345, -162, -48], "900 K": [-552, -397, -208, -68]}, "third": {"300 K": [-460, -264, -98, -19], "600 K": [-547, -350, -165, -41], "900 K": [-554, -402, -212, -63]}}, "conductivity_over_relaxation_time_1e18_per_ohm_m_s": {"300 K": [0.11, 1.1, 10, 84], "600 K": [0.1, 1.0, 10, 83], "900 K": [0.11, 0.99, 9.6, 81]}, "conductivity_over_relaxation_time_by_axis_1e18_per_ohm_m_s": {"best conducting": {"300 K": [0.11, 1.1, 10, 86], "600 K": [0.11, 1.1, 10, 85], "900 K": [0.11, 1.0, 9.8, 84]}, "second": {"300 K": [0.11, 1.1, 10, 85], "600 K": [0.1, 1.0, 10, 84], "900 K": [0.11, 0.99, 9.6, 83]}, "third": {"300 K": [0.1, 1.0, 10, 80], "600 K": [0.1, 1.0, 9.8, 79], "900 K": [0.1, 0.97, 9.5, 77]}}, "undoped_seebeck_coefficient_microvolt_per_K": {"600 K": -268, "900 K": -183}, "undoped_seebeck_coefficient_with_scattering_by_density_of_states_microvolt_per_K": {"600 K": -411, "900 K": -305}, "undoped_seebeck_coefficient_by_axis_microvolt_per_K": {"best conducting": {"600 K": -284, "900 K": -193}, "second": {"600 K": -281, "900 K": -187}, "third": {"600 K": -238, "900 K": -170}}, "undoped_conductivity_over_relaxation_time_1e18_per_ohm_m_s": {"600 K": 0.00089, "900 K": 0.036}, "undoped_conductivity_over_relaxation_time_by_axis_1e18_per_ohm_m_s": {"best conducting": {"600 K": 0.00089, "900 K": 0.036}, "second": {"600 K": 0.00089, "900 K": 0.036}, "third": {"600 K": 0.00088, "900 K": 0.036}}, "undoped_carriers_of_each_sign_per_cm3": {"600 K": 5500000000000000.0, "900 K": 2.3e+17}, "fermi_level_above_the_conduction_band_bottom_eV": {"300 K": [-0.07, 0.0, 0.1, 0.44], "600 K": [-0.19, -0.07, 0.08, 0.44], "900 K": [-0.34, -0.16, 0.04, 0.43]}, "conductivity_mass_in_electron_masses": {"300 K": [0.26, 0.26, 0.27, 0.34], "600 K": [0.27, 0.27, 0.28, 0.34], "900 K": [0.29, 0.29, 0.29, 0.35]}, "seebeck_mass_in_electron_masses": {"300 K": [0.73, 0.73, 0.74, 0.76], "600 K": [0.74, 0.74, 0.75, 0.77], "900 K": [0.75, 0.75, 0.75, 0.77]}, "highest_power_factor_over_relaxation_time_1e10_W_per_m_K2_s": {"300 K": 10, "600 K": 27, "900 K": 48}, "doping_at_that_power_factor_per_cm3": {"300 K": 5e+19, "600 K": 1e+20, "900 K": 3e+20}, "seebeck_coefficient_at_that_power_factor_microvolt_per_K": {"300 K": -133, "600 K": -137, "900 K": -141}, "gap_of_these_bands_eV": 0.94}, "ground_state": {"method": "r²SCAN", "program": "dft", "energy_above_hull_meV_per_atom": 39, "magnetic_order": "none"}, "notes_on_the_results": {"notes": ["The bands are r²SCAN's, corrected by a fit to HSE06's own levels at 50 k-points. Near the edges the fit misses a point that is left out of it by about 1 meV, on average.", "The bands have a gap of 0.94 eV, against a gap of 0.37 eV in r²SCAN with spin–orbit coupling. HSE06 was made self-consistent on a thin k-mesh, which can widen a narrow gap by about 0.05 eV.", "Within 0.3 eV of their bottom, the conduction bands have minima at the zone-boundary point k = (0, 1, 0) (one valley) and at the zone-boundary point k = (0.5, 0.5, −0.5) (2 valleys, 0.01 eV higher). Here k is in the reciprocal axes of the conventional cell. Valleys with a barrier of under 15 meV between them count as one.", "The undoped crystal's own electrons and holes change the coefficient by 10 μV/K or more up to 10¹⁸ per cm³ at 900 K, and the second set's often at heavier doping and lower temperature too. Those values hang on the gap, and on giving electrons and holes the same relaxation time.", "The undoped values hang on the gap, and the coefficient above all on the assumption that electrons and holes have the same relaxation time. At 600 K they hold only for a perfect crystal, since a real one's defects can outnumber so few carriers. At 300 K the gap is too wide for the sums to give them.", "The remaining notes are on the crystal's structure and ground state.", "In r²SCAN, a gap as narrow as this crystal's is often half the real one, or less."]}, "run_times": {"this_property": ["r²SCAN+SOC single point with band energies, 7 runs (12 atoms, 135 k-points): from 17 s (bands at 10 k-points) to 43 s (bands at 130 k-points) on 16 vCPUs (AMD EPYC), summing to 2.9 min.", "Gaussian-process model of a hybrid's correction to the bands, 3 runs: 1 s each on 4 vCPUs (AMD EPYC), summing to 3 s.", "HSE06+SOC single point with band energies, 2 runs (12 atoms, 3×3×3 k-mesh, light settings): 75 s (bands at 22 k-points) and 1.7 min (bands at 18 k-points) on 16 vCPUs (AMD EPYC).", "BoltzTraP2, band interpolation and Boltzmann transport (12 atoms, 7 bands, 522 irreducible k-points): 6 s on 4 vCPUs (AMD EPYC).", "BoltzTraP2, band interpolation and search for valleys (12 atoms, 7 bands, 522 irreducible k-points): 6 s on 4 vCPUs (AMD EPYC).", "Together these used 95 vCPU-minutes."]}}